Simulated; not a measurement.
{"formula": "WSe2", "space_group": "P6_3/mmc", "property": "point defect", "of": {"defect": "Sn on W's site"}, "method": {"name": "DD-RSH-CAM supercell at one k-point, with the atoms relaxed from where r²SCAN+rVV10 left them after a search in PBEsol, and corrected for its size, with r²SCAN+rVV10's changes of energy in a larger supercell of 114 atoms", "program": "VASP 6.6.1, with our DFT code for the band gap and the permittivities, and pydefect 0.10.1 for the correction", "known_error": "This sort of defect wasn't checked systematically, but donors' levels deeper than 0.1 eV were 0.4 eV from measured ones on average, and anion vacancies' 0.2 eV; those tests had no larger supercell and no relaxation in the hybrid. This method failed a later check on impurities of many sorts, though it would have passed without the cases in Ge. It missed 6 of 24 measured levels, and we allowed at most a fifth. With each missed one put at a band edge, it was off by 19% of the gap on average, and a guess of mid-gap by 28%. That leaves out 82 more, which it hadn't settled or hadn't been run for. Of the 17 in hosts other than Ge it missed 3, and was off by 14%, against that guess's 25%."}, "notes": ["Charges from +2 to −2 were calculated, in a supercell of 54 atoms whose images lie 9.9 Å apart. There, at one mean-value k-point, away from Γ, VASP relaxed 19 defect structures with PBEsol, and then, with r²SCAN+rVV10, the best at each charge that the defect held. A relaxation stops, often at its first step in the second functional, once it is predicted to gain under 4 meV more in the first or 8 meV in the second, and that gain is counted. One that runs out of steps may have up to 50 meV left. The size correction (after Kumagai and Oba) uses a static permittivity of 6.4 to 14.6 by axis.", "Each charge's spin was chosen at a k-point that splits degenerate levels, and in PBEsol unless another came close there, so a higher one may be the true one. An electron that might trap itself beside it wasn't sought. Only the nearest neighbours are listed, so longer bonds may be left out.", "The remaining notes are on the crystal's structure and ground state.", "The gap in r²SCAN+rVV10 is typically 20 to 30% too narrow, by our tests."], "caution": "Some of these results are doubtful; see the notes after them.", "structure": {"cell": {"a": 3.3, "c": 13.149}, "sites": [["W", "2c", "1/3", "2/3", 0.25], ["Se", "4f", "1/3", "2/3", 0.6233]], "relaxed_in": "r²SCAN+rVV10", "starting_structure": "a measured one from the Crystallography Open Database"}, "values": {"host_band_gap_eV": 1.52, "stable_charges": [1, 0, -1, -2], "transition_levels": [{"charges": "+1/0", "above_valence_band_eV": 0.08, "below_conduction_band_eV": 1.44}, {"charges": "0/-1", "above_valence_band_eV": 0.61, "below_conduction_band_eV": 0.9}, {"charges": "-1/-2", "above_valence_band_eV": 1.17, "below_conduction_band_eV": 0.34}], "capture_of_a_carrier": {"charge_before": 0, "captures": "electron", "zero_phonon_line_eV": 0.9, "relaxation_energy_eV": 0.06, "mean_phonon_energy_meV": null, "huang_rhys_factor": null, "classical_barrier_to_nonradiative_capture_eV": null, "emission_peak_if_radiative_eV": 0.85, "emission_width_at_300_K_eV": 0.13}}, "ground_state": {"method": "r²SCAN+rVV10", "program": "our DFT code", "energy_above_hull_meV_per_atom": 0, "magnetic_order": "none"}, "notes_on_the_results": {"notes": ["VASP then relaxed the perfect cell and five of the defect's structures in DD-RSH-CAM, on the same lattice but without dispersion forces. The perfect cell's atoms moved by up to 0.02 Å, which gained 0.21 eV, and the defect's structures were given the same moves beforehand. The valence-band top is the perfect cell's highest level, moved by r²SCAN's step from its k-point to the true top. The gap of 1.52 eV is DD-RSH-CAM's by our DFT code on r²SCAN's structure, plus the 0.02 eV by which relaxing widened it at the cell's k-point. These values leave out spin–orbit coupling, which narrows the ground state's gap by 0.08 eV. DD-RSH-CAM's share of exact exchange falls from 100% at short range to 8% at long range, which is the inverse of the crystal's electronic permittivity, and is half way between at 0.4 Å. Where a band edge is made of d levels whose shell isn't full, DD-RSH-CAM's gap can be far too wide: by 1 to 3 eV in the monoxides from MnO to NiO (Liu et al., 2020, J. Phys.: Condens. Matter 32, 015502). In our tests it is 0.7 eV too wide in TiO₂, whose shell is empty, and in LiCoO₂, whose cobalt has no moment, it is 6.5 eV where HSE06 gives 4.2.", "With r²SCAN+rVV10, VASP also relaxed the states that are stable or nearly so in a larger supercell, of 114 atoms whose images lie 14.4 Å apart, and corrected them likewise. That changed their energies by +0.29 eV at +2, +0.05 eV at +1, +0.04 eV at 0, −0.09 eV at −1 and −0.27 eV at −2. DD-RSH-CAM wasn't run in that cell, and its energies at those charges are given the same changes. A still larger cell might move a level by up to as much again, either way.", "As the Fermi level rises through the gap, the defect's charge goes from +1 to 0, then −1, then −2. (+1/0) lies 0.08 eV above the valence-band top and 1.44 eV below the conduction-band bottom. (0/−1) lies 0.61 eV above the valence-band top and 0.90 eV below the conduction-band bottom. (−1/−2) lies 1.17 eV above the valence-band top and 0.34 eV below the conduction-band bottom.", "Counting from the valence-band top, the study from r²SCAN+rVV10's energies, in HSE06's gap of 1.5 eV, has (+1/0) at 0.10 eV; (0/−1) at 0.55 eV; (−1/−2) at 1.05 eV. That puts (+1/0) 1.40 eV, (0/−1) 0.95 eV and (−1/−2) 0.45 eV below HSE06's conduction-band bottom.", "At a charge of 0, with two unpaired electrons and 79% of the atoms' spin on five W, it has 6 Se at 2.64 Å, where W had 6 Se at 2.51 Å. At a charge of −1, with one unpaired electron and 64% of the atoms' spin on two W, it has 6 Se at 2.61 to 2.70 Å, where W had 6 Se at 2.51 Å. At a charge of +1, with one unpaired electron and 66% of the atoms' spin on two W, it has 6 Se at 2.63 to 2.68 Å, where W had 6 Se at 2.51 Å. At a charge of −2, it has 6 Se at 2.62 Å, where W had 6 Se at 2.51 Å.", "The defect's own relaxation in DD-RSH-CAM gained 0.02 eV at +2, 0.01 eV at +1, 0.01 eV at 0, 0.01 eV at −1 and 0.01 eV at −2.", "At a charge of 0 the defect can capture an electron from the conduction-band bottom, which frees 0.90 eV. The atoms then move, by 2.0 amu^½ Å in mass-weighted distance, and give 0.06 eV to phonons, so the emission peaks at 0.85 eV. They relax too little within the cell for the phonons' energy to be told from noise, but by a classical estimate the band is 0.13 eV wide at half its height at 300 K. As it came, that energy is 16 meV, for a Huang–Rhys factor of 3.6, which is only for information. The two states' parabolas cross 3.2 eV up, which is the classical barrier to capture without light. Any error in DD-RSH-CAM's gap passes into these energies. With so little relaxation the barrier can't be told from noise either. This hybrid's light wasn't checked against measurement.", "In r²SCAN another spin lay about as low at a charge of 0. The hybrid wasn't run with that spin, so such a charge may be more stable than it seems here.", "The level (+1/0) lies so near the valence-band top that the charge +1 may not be stable.", "The functionals r²SCAN+rVV10, HSE06 and DD-RSH-CAM agree that this defect can turn positive (a donor level) or negative (an acceptor level), and that it is stable at a charge of +1, 0, −1 and −2. A level counts here however deep it is, and needn't dope the crystal. Of the levels that can be compared, (−1/−2) differs most: r²SCAN+rVV10, HSE06 and DD-RSH-CAM put it 70%, 76% and 77% of the way up their gaps, and differ by 7% of the gap. These results aren't independent: each hybrid starts from r²SCAN+rVV10's structures and spins and tries no other charge, and r²SCAN+rVV10 takes HSE06's band edges.", "Across a series of dopants on W's site in this crystal, r²SCAN+rVV10, HSE06 and DD-RSH-CAM mostly agree on the trend of the levels that all three give as values. Among 15 dopants, 109 pairs of those levels have the same charges and lie at least 5% of the gap apart in some functional, and all three put 108 of these pairs in the same order. That leaves out any level that one of them doesn't settle, on which they may agree less. On whether a dopant can turn positive, negative, both or neither anywhere in the gap, they agree for 13 of the 15 whose stable charges all three give."]}, "run_times": {"this_property": ["Our DFT code, r²SCAN DFPT permittivity and Born charges with their ground state (6 atoms, 128 k-points, further k-points of its own for the field's response): 41 s on 4 vCPUs (Intel Xeon).", "Our DFT code, RPA@r²SCAN dielectric matrix at one q-point with its ground state (6 atoms, 9 k-points, 1,113 empty bands, 150 eV screening cutoff): 21 s on 16 vCPUs (Intel Xeon).", "Our DFT code, DD-RSH-CAM single point (6 atoms, 128 k-points): 33 s on 16 vCPUs (Intel Xeon).", "Our DFT code, DD-RSH-CAM's screened stand-in single point with band energies (6 atoms, 128 k-points, bands at 3 k-points): 23 s on 16 vCPUs (AMD EPYC).", "Our DFT code, r²SCAN single point, 2 runs (6 atoms): 4 s (363 k-points) and 6 s (98 k-points) on 4 vCPUs.", "Our DFT code, r²SCAN single point with band energies, 3 runs (6 atoms): from 4 s (98 k-points, bands at 27 k-points) to 15 s (243 k-points, bands at 4 k-points) on 4 vCPUs, summing to 28 s.", "Our DFT code, HSE06 single point with band energies (6 atoms, 128 k-points, bands at 3 k-points): 21 s on 16 vCPUs (AMD EPYC).", "Our DFT code, r²SCAN DFPT Γ-point phonons, permittivity and Born charges with their ground state (6 atoms, 128 k-points, further k-points of its own for the field's response): 44 s on 4 vCPUs (AMD EPYC 9R45).", "pydefect, finite-size charge corrections, 29 runs: 2 to 3 s each on 4 vCPUs (AMD EPYC), summing to 66 s.", "Its runs, timed or not, include those on the perfect crystal, and the semilocal search for the defect's structures."]}}